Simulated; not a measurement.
{"formula": "TiCuIn", "space_group": "Cmcm", "property": "magnetic ground state among collinear orders", "method": {"name": "r²SCAN", "program": "dft", "known_error": "On metals with no moment on V to Ni or in an f shell in our tests, it told rightly whether a magnet has a net moment or is an antiferromagnet in 4 of 7, gave moments to 7 of 18 that have no magnetic order, and made weak magnets' moments several times too large. Its competing phases and elements may have used any of our builds. Put on one zero, their energies agreed within 0.13 meV per atom in nine of ten, but about one magnetic run in fifty ended in another state."}, "notes": ["The moments are spins alone, and a site's is that within a sphere whose radius is about 0.4 of its atom's shortest bond."], "caution": "Some of these results are doubtful; see the notes after them.", "values": {"magnetic_order": "antiferromagnetic", "kind_of_order_is_decided_in_this_method": false, "net_moment_μB_per_formula_unit": 0.0, "site_moments_μB": {"Ti": [0.53, -0.53]}, "list_of_orders": [{"order": "the ground state's order (spins opposed in none of the Ti–Ti pairs at 2.99 Å, half at 4.24 Å and half at 4.48 Å)", "energy_meV_per_magnetic_atom": -1.4}, {"order": "spins opposed in half of the Ti–Ti pairs at 2.99 Å, half at 4.24 Å and half at 4.48 Å (0.3 μB on Ti)", "energy_meV_per_magnetic_atom": -0.9}, {"order": "spins opposed in none of the Ti–Ti pairs at 2.99 Å, none at 4.24 Å and all at 4.48 Å (0.4 μB on Ti)", "energy_meV_per_magnetic_atom": -0.5}, {"order": "parallel spins (0.3 μB on Ti)", "energy_meV_per_magnetic_atom": 0}]}, "structure": {"cell": {"a": 4.271, "b": 10.818, "c": 4.254}, "sites": [["Ti", "4c", 0, 0.0958, 0.25], ["Cu", "4c", 0, 0.7541, 0.25], ["In", "4c", 0, 0.3998, 0.25]], "relaxed_in": "r²SCAN", "starting_structure": "a calculated one from the Open Quantum Materials Database"}, "ground_state": {"method": "r²SCAN", "program": "dft", "energy_above_hull_meV_per_atom": 43}, "notes_on_the_results": {"notes": ["By their coarse meshes of k-points, the list's energies can be several meV off.", "The magnetic order is undecided, since the lowest states are too close to rank with confidence. One of them has a net moment of 0.4 μB per formula unit, and the values are for another. Spins are parallel out to 4.25 Å, and opposed in all of the Ti–Ti pairs at 4.27 Å and in half at 4.50 Å. DFT often gives a metal weak moments that the real one lacks, so this one's may not be real.", "This is the lowest state found from ten collinear starts. The list's distances and energies, per Ti, are from rougher runs with fewer k-points, on the structure relaxed from parallel spins. With the two compared states relaxed and with the full k-points, this state lies 1.8 meV per Ti below parallel spins. The list leaves out further states, from +2.3 up."]}}